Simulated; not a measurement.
{"formula": "KCdMnBr5", "space_group": "C2/c", "property": "relaxed structure and formation energy", "method": {"name": "r²SCAN+U+rVV10 (U = 1.7 eV on Mn)", "program": "dft", "known_error": "On oxides and halides with a U in our tests, it missed measured formation enthalpies by 0.03 eV per atom and volumes by 2% on average. Its competing phases and elements may have used any of our builds. Put on one zero, their energies agreed within 0.13 meV per atom in nine of ten, but about one magnetic run in fifty ended in another state."}, "notes": ["A learned potential took the relaxation's first steps, and DFT finished it. No distortion of lower symmetry was looked for, except any that an order of spins or orbitals brings, so the crystal may be unstable against one.", "The hull is built from a list of measured and predicted phases of these elements, in the same method. Most of those were relaxed by a learned potential and then loosely by DFT, which in a few left the potential's cell as it was.", "The energies of the metals with a U, and of O₂, F₂ and Cl₂, each have a shift that is fitted to measured formation enthalpies.", "A label such as Br1 counts that element's sites, in the structure's order.", "The formation energy is relative to bcc K, hcp Cd, Mn's fitted energy and solid Br₂.", "Our list of phases has no other structure of this formula, so none was compared.", "Its gap is called direct or indirect in the zone of the magnetic cell, which is twice as large as the crystal's primitive cell and folds its bands.", "In our tests on five chlorides and bromides, the gap in r²SCAN with a U was up to 1.5 eV too narrow.", "r²SCAN+U+rVV10 can choose the wrong magnetic order, or give one to a crystal that really has none."], "structure": {"cell": {"a": 9.121, "b": 12.329, "c": 9.747, "beta": 111.43}, "sites": [["K", "4e", 0, 0.3527, 0.25], ["Cd", "4a", 0, 0, 0], ["Mn", "4e", 0, 0.6837, 0.25], ["Br", "4e", 0, 0.0873, 0.25], ["Br", "8f", 0.1285, 0.2024, 0.6141], ["Br", "8f", 0.1835, 0.4328, 0.9536]], "relaxed_in": "r²SCAN+U+rVV10 (U = 1.7 eV on Mn)", "before_relaxation": {"source": "a calculated one from the Alexandria database", "space_group": "C2/c", "cell": {"a": 9.371, "b": 12.595, "c": 10.023, "beta": 112.42}, "sites": [["K", "4e", 0, 0.3465, 0.25], ["Cd", "4a", 0, 0, 0], ["Mn", "4e", 0, 0.6836, 0.25], ["Br", "4e", 0, 0.0829, 0.25], ["Br", "8f", 0.1184, 0.2051, 0.6125], ["Br", "8f", 0.182, 0.4359, 0.9392]]}}, "values": {"formation_energy_eV_per_atom": -1.316, "energy_above_hull_meV_per_atom": 60, "band_gap_eV": 3.21, "gap_is_direct": true, "least_direct_gap_eV": 3.21, "density_g_per_cm3": 3.94, "volume_Å3_per_atom": 31.88, "magnetic_order": "antiferromagnetic", "kind_of_order_is_decided_in_this_method": true, "net_moment_μB_per_formula_unit": 0.0, "dimensions_of_bonding": 3, "is_polar": false, "nearest_neighbours_Å": {"Mn–Br": 2.5, "Cd–Br": 2.66, "K–Br": 3.23}, "neighbours": {"K": "9 Br (5 at 3.23 to 3.36 and 4 at 3.79 to 3.96 Å)", "Cd": "6 Br (2 at 2.66, 2 at 2.81 and 2 at 2.88 Å) [CdBr₆ octahedron, angles 82 to 98°]", "Mn": "4 Br (2 at 2.50 and 2 at 2.52 Å) [MnBr₄ tetrahedron, angles 102 to 116°]", "Br1": "2 Cd at 2.66 Å (132° apart) and 1 K at 3.27 Å", "Br2": "1 Mn at 2.50 Å, 1 Cd at 2.81 Å (Mn–Br–Cd 120°) and 2 K at 3.23 and 3.79 Å", "Br3": "1 Mn at 2.52 Å, 1 Cd at 2.88 Å (Mn–Br–Cd 129°) and 2 K at 3.36 and 3.96 Å"}, "lowest_mixture_of_other_formulas": [{"formula": "KCdBr3", "space_group": "Pnma", "share_of_atoms": 0.625, "formation_energy_eV_per_atom": -1.446, "structure_is_by_analogy": true}, {"formula": "MnBr2", "space_group": "P-3m1", "share_of_atoms": 0.375, "formation_energy_eV_per_atom": -1.259, "structure_is_from": "the Materials Project"}], "energy_above_that_mixture_meV_per_atom": 60}, "notes_on_the_results": {"notes": ["Through its 6 Br, Cd shares corners with 2 Cd (Cd–Br–Cd 132°) and 4 Mn. Through its 4 Br, Mn shares corners with 4 Cd. That count leaves out K.", "Occupations of the d shells' natural orbitals, out of 1 for each spin, with U = 1.7 eV on Mn: Mn, majority 1.00 × 3, 0.99 × 2 and minority 0.08, 0.07 × 2, 0.04, 0.03."]}, "run_times": {"relaxation_and_ground_state": ["The learned potential PET-OMat, first guess at the structure, which DFT may not use (16 atoms): 7 s on 4 vCPUs (Intel Xeon).", "r²SCAN+U+rVV10 single point, 11 runs (spin-polarised): from 11 s (32 atoms, 8 k-points, light settings) to 51 s (32 atoms, 48 k-points) on 16 vCPUs (Intel Xeon), summing to 3.7 min.", "r²SCAN+U+rVV10 single point, 5 runs (16 atoms, spin-polarised, light settings): from 19 s (18 k-points) to 43 s (16 k-points) on 4 vCPUs (Intel Xeon), summing to 2.1 min.", "r²SCAN+U+rVV10 relaxation (16 atoms, 3×3×3 k-mesh, spin-polarised, 6 steps): 18 s on 16 vCPUs (Intel Xeon).", "r²SCAN+U+rVV10 single point with band energies, 2 runs (32 atoms, 48 k-points, spin-polarised): 1.9 min (bands at 55 k-points) and 2.0 min (bands at 10 k-points) on 16 vCPUs (Intel Xeon).", "Together these used 2.2 vCPU-hours."]}}